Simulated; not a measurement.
{"formula": "RbGdTeS", "space_group": "R3m", "property": "Bader charges", "method": {"name": "r²SCAN+rVV10, with Bader's analysis of the density", "program": "our DFT code", "known_error": "In our tests on over 100 crystals, our DFT code's and VASP's mean charges of an element differed by 0.01 e in the median, and by about 0.3 e at most, in perchlorates, where our DFT code's match a calculation with all the electrons."}, "notes": ["A Bader charge is not an oxidation state: in a salt it's usually smaller, and in an alloy it also counts how the atoms share the space.", "Our own script averages the atoms' charges, and gives any maximum of the density on a bond between two like atoms of a non-metal or metalloid to those atoms.", "The values leave out spin–orbit coupling.", "The remaining notes are on the crystal's structure and ground state.", "The gap in r²SCAN+rVV10 is typically 20 to 30% too narrow, by our tests.", "With spin–orbit coupling a gap in r²SCAN+rVV10 is usually too narrow, so it needn't be nearer the real one than the gap without.", "r²SCAN+rVV10 can choose the wrong magnetic order, or give one to a crystal that really has none."], "values": {"mean_charges_e": {"Rb": 0.78, "Gd": 1.85, "Te": -1.24, "S": -1.39}, "mean_basin_volumes_Å3": {"Rb": 28.6, "Gd": 18.1, "Te": 46.2, "S": 35.6}}, "structure": {"cell": {"a": 4.287, "c": 24.212}, "sites": [["Rb", "3a", 0, 0, 0], ["Gd", "3a", 0, 0, 0.4847], ["Te", "3a", 0, 0, 0.2278], ["S", "3a", 0, 0, 0.7616]], "relaxed_in": "r²SCAN+rVV10", "starting_structure": "a calculated one from the Open Quantum Materials Database"}, "ground_state": {"method": "r²SCAN+rVV10", "program": "our DFT code", "energy_above_hull_meV_per_atom": 34, "magnetic_order": "antiferromagnetic"}, "run_times": {"this_property": ["Our DFT code, r²SCAN+rVV10 single point with Bader charges (16 atoms, 128 k-points, spin-polarised): 2.0 min on 16 vCPUs (Intel Xeon)."]}}